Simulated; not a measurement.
{"formula": "Ta2VO6", "space_group": "P-31m", "property": "magnetic ground state among collinear orders", "method": {"name": "r²SCAN+U (U = 1 eV on V)", "program": "dft", "known_error": "On oxides and halides with a U in our tests, it told rightly whether a magnet has a net moment or is an antiferromagnet in 158 of 184, missed measured ordered moments by 0.3 μB on average, and gave an order to 10 of 11 that really have none. Its competing phases and elements may have used one too. Put on one zero, their energies agreed within 0.13 meV per atom in nine of ten, but about one magnetic run in fifty ended in another state."}, "notes": ["The moments are spins alone, and a site's is that within a sphere whose radius is about 0.4 of its atom's shortest bond.", "The values with spin–orbit coupling rest on a further run, with no atom moved and the spins started along c. All the others leave it out.", "In our tests on oxides, the gap in r²SCAN with a U missed measured ones by 0.5 eV on average, and was about as often too wide as too narrow."], "caution": "Some of these results are doubtful; see the notes after them.", "structure": {"cell": {"a": 5.214, "c": 4.507}, "sites": [["Ta", "2c", "1/3", "2/3", 0], ["V", "1b", 0, 0, 0.5], ["O", "6k", 0.3531, 0, 0.2332]], "relaxed_in": "r²SCAN+U (U = 1 eV on V)", "starting_structure": "a calculated one from the Alexandria database"}, "values": {"magnetic_order": "antiferromagnetic", "kind_of_order_is_decided_in_this_method": true, "net_moment_μB_per_formula_unit": 0.0, "site_moments_μB": {"V": [2.31, -2.31]}, "with_spin_orbit": {"sizes_of_spin_moments_μB": {"V": 2.31}}, "without_it_on_the_same_k_points": {"sizes_of_spin_moments_μB": {"V": 2.31}}, "list_of_orders": [{"order": "the ground state's order (spins opposed in all of the V–V pairs at 4.51 Å and none at 5.21 Å)", "energy_meV_per_magnetic_atom": -2.7}, {"order": "spins opposed in half of the V–V pairs at 4.51 Å and 2/3 at 5.21 Å", "energy_meV_per_magnetic_atom": -1.6}, {"order": "spins opposed in all of the V–V pairs at 4.51 Å and 2/3 at 5.21 Å", "energy_meV_per_magnetic_atom": -1.6}, {"order": "parallel spins", "energy_meV_per_magnetic_atom": 0}]}, "ground_state": {"method": "r²SCAN+U", "program": "dft", "energy_above_hull_meV_per_atom": 88}, "notes_on_the_results": {"notes": ["By their coarse meshes of k-points, the list's energies can be several meV off.", "The crystal lies 88 meV per atom above another structure of this formula, a measured one (COD 1001151) in space group P4_2/mnm.", "Spins are opposed in all of the V–V pairs at 4.51 Å and in none at 5.21 Å. The spins form alternating (001) layers, 4.5 Å apart.", "This is the lowest state found from seven collinear starts. The list's distances and energies, per V, are from rougher runs with fewer k-points, on the structure relaxed from parallel spins. With the full k-points, and relaxed only where that promised a gain, this state lies 2.6 meV per V below parallel spins. Relaxing this order promised next to no gain, so its structure is the one to which the parallel start relaxed. The list leaves out further states, from +0.2 up."]}}